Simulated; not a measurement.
{"formula": "Ta5Nb6Mo", "space_group": "Cmmm", "property": "orbital make-up of the electronic states", "method": {"name": "r²SCAN, with Löwdin's projections of the states", "program": "our DFT code", "known_error": "In our tests on 61 crystals, our DFT code and VASP agreed within 0.05 eV on a centre and 1 point on a share nine times in ten, but another choice of orbitals often changes a share by 10 to 60% of itself, and typically moves a centre by 0.1 eV, or by 0.3 for an early metal's d and 0.7 for a metal's p."}, "notes": ["Our DFT code projects the states on free atoms' orbitals, made orthogonal by Löwdin's method, and our own script averages over energy, so counts and shares are approximate.", "A shell's centre is the mean energy of the middle 80% of its filled states, over all its element's atoms, and its marks are the means around their 10% and 90% points. Its count includes its share of the bonds, so a formally empty shell has one too.", "Energies are from the Fermi level, and states are counted down to −17 eV. A shell may have gaps between its marks, so its centre is a mean and needn't be a level. Weight in a distant band can pull a mark far out, and the centre too.", "Densities of states are of both spins, and are converged to about 5%, except beside narrow peaks and in dips. Those at the Fermi level are averaged over about 0.1 eV, so beside a steep edge they take in its tail.", "The rest of the states lies in shells that aren't named, such as most elements' outer s, or in no orbital, as between the atoms. Most metals' empty p shells aren't projected on, so their neighbours' counts and shares take in part of that weight.", "These states are calculated without spin–orbit coupling, which would split Ta 5d."], "structure": {"cell": {"a": 4.653, "b": 13.927, "c": 6.597}, "sites": [["Ta", "2a", 0, 0, 0], ["Ta", "4i", 0, 0.3328, 0], ["Ta", "4j", 0, 0.3302, 0.5], ["Nb", "4l", 0, 0.5, 0.2562], ["Nb", "8n", 0, 0.1631, 0.2525], ["Mo", "2d", 0, 0, 0.5]], "relaxed_in": "r²SCAN", "starting_structure": "a calculated one from the Alexandria database"}, "values": {"filled_shells": {"Ta 5d": {"electrons_per_atom": 3.9, "centre_eV": -1.68, "lower_mark_eV": -3.5, "upper_mark_eV": -0.3}, "Nb 4d": {"electrons_per_atom": 4.3, "centre_eV": -1.77, "lower_mark_eV": -3.6, "upper_mark_eV": -0.3}, "Mo 4d": {"electrons_per_atom": 5.3, "centre_eV": -1.87, "lower_mark_eV": -3.5, "upper_mark_eV": -0.5}}, "states_at_the_fermi_level_per_eV_per_atom": 1.24, "mean_states_per_eV_per_atom_in_ranges_from_the_fermi_level": {"−1.5 to 0 eV": 1.41, "−0.3 to 0 eV": 1.49, "0 to 0.3 eV": 1.08, "0 to 1.5 eV": 0.59}, "shares_at_the_fermi_level_percent": {"Nb 4d": 44, "Ta 5d": 38, "Mo 4d": 5, "the rest": 14}, "states_at_the_fermi_level_per_eV_per_atom_of_its_element": {"Ta 5d": 1.12, "Nb 4d": 1.09, "Mo 4d": 0.68}}, "ground_state": {"method": "r²SCAN", "program": "our DFT code", "energy_above_hull_meV_per_atom": 29, "magnetic_order": "none"}, "notes_on_the_results": {"notes": ["Within 1.5 eV of the Fermi level the density of states, per eV and atom and averaged over about 0.1 eV, is highest (1.75) at the lower end of that range. Within 1.5 eV of the Fermi level it is lowest (0.37) at +1.20 eV."]}, "run_times": {"this_property": ["Our DFT code, r²SCAN single point with density of states (12 atoms, 384 k-points, 2,250-point k-mesh for the density of states): 55 s on 16 vCPUs (AMD EPYC)."]}}